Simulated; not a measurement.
{"formula": "SnSb4Te7", "space_group": "P-3m1", "property": "infrared spectrum", "method": {"name": "r²SCAN+rVV10, from the harmonic vibrations at Γ and the Born charges, with the response to a field in r²SCAN", "program": "dft", "known_error": "In our tests of r²SCAN on 200 measured infrared and Raman lines of 41 crystals, half of the frequencies were within 1.6% and nine in ten within 7%, soft ones worst, but no intensity was compared with a measurement."}, "notes": ["By symmetry, the optical modes are 5A1g + 5Eg, seen in Raman spectra alone; and 6A2u + 6Eu, seen in infrared spectra alone.", "Only a few kinds of bond are examined in naming a mode's motion, so it may also stretch others.", "The lines are at their harmonic, transverse frequencies. Stability away from Γ wasn't calculated. Intensities are areas, averaged over directions and for a mole of the formula as it's written. A relative one has the largest as 100, and is null where symmetry forbids the line. Brackets give the direction of the field that is absorbed. Only the main shares of the kinetic energy are given.", "The remaining notes are on the crystal's structure and ground state.", "The ground state's two gaps alone don't show whether spin–orbit coupling has inverted the bands.", "Without spin–orbit coupling, a narrow gap in r²SCAN+rVV10 of a compound of Sb, Te, Hg or Tl can be too wide as well as too narrow.", "With spin–orbit coupling a gap in r²SCAN+rVV10 is usually too narrow, unless the bands are inverted, so it needn't be nearer the real one than the gap without."], "caution": "Some of these results are doubtful; see the notes after them.", "structure": {"cell": {"a": 4.316, "c": 24.254}, "sites": [["Sn", "1a", 0, 0, 0], ["Sb", "2d", "1/3", "2/3", 0.1598], ["Sb", "2d", "1/3", "2/3", 0.4191], ["Te", "1b", 0, 0, 0.5], ["Te", "2c", 0, 0, 0.2286], ["Te", "2d", "1/3", "2/3", 0.6505], ["Te", "2d", "1/3", "2/3", 0.9221]], "relaxed_in": "r²SCAN+rVV10", "starting_structure": "a calculated one from the Alexandria database"}, "values": {"infrared_active_lines": 12, "strongest_line_cm-1": null}, "ground_state": {"method": "r²SCAN+rVV10", "program": "dft", "energy_above_hull_meV_per_atom": 0, "magnetic_order": "none"}, "notes_on_the_results": {"notes": ["In r²SCAN+rVV10 the least direct gap is only 0.29 eV, under our limit of 0.3 eV, below which the response to a field may not be converged. So the spectrum's numbers are only as calculated, and none but the number of lines counts as a value.", "The Born charges, as means over directions and each element's atoms, are 6.13 for Sn, 7.61 for Sb and −5.23 for Te. A line's dipole needn't follow from the mean Born charges, since their principal values run from 3.54 to 10.01 for Sb and from −6.95 to −1.02 for Te.", "The lowest frequency is too near zero to tell whether the crystal would distort, since for such a vibration a real one under 20 cm⁻¹ can't be told from an imaginary one.", "Spin–orbit coupling more than halves the gap in r²SCAN+rVV10, so these values, which leave it out, may be far off.", "The remaining notes are on the crystal's structure and ground state.", "Learned potentials relaxed some other structures of this formula and put them higher, and DFT didn't calculate them, so one may still be lower."]}, "run_times": {"this_property": ["r²SCAN+rVV10 finite-difference Γ-point phonons with their ground state, 2 runs (12 atoms): 2.6 min (144 k-points) and 6.4 min (441 k-points) on 16 vCPUs.", "r²SCAN DFPT permittivity and Born charges with their ground state (12 atoms, 144 k-points, 441-point k-mesh for the density and further k-points of its own for the field's response): 5.1 min on 16 vCPUs (Intel Xeon).", "Together these used 3.8 vCPU-hours."]}}